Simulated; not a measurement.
{"formula": "Lu2CdSe4", "space_group": "Fd-3m", "property": "infrared spectrum", "method": {"name": "r²SCAN+rVV10, from the harmonic vibrations at Γ and the Born charges, with the response to a field in r²SCAN", "program": "dft", "known_error": "In our tests of r²SCAN on 200 measured infrared and Raman lines of 41 crystals, half of the frequencies were within 1.6% and nine in ten within 7%, soft ones worst, but no intensity was compared with a measurement."}, "notes": ["By symmetry, the optical modes are A1g + Eg + 3T2g, seen in Raman spectra alone; 4T1u, seen in infrared spectra alone; and 2A2u + 2Eu + T1g + 2T2u, seen in neither.", "Only a few kinds of bond are examined in naming a mode's motion, so it may also stretch others.", "The lines are at their harmonic, transverse frequencies. Stability away from Γ wasn't calculated. Intensities are areas, averaged over directions and for a mole of the formula as it's written. A relative one has the largest as 100, and is null where symmetry forbids the line. Only the main shares of the kinetic energy are given."], "caution": "The crystal's structure or ground state is in some doubt; see the notes after the results.", "structure": {"origin_choice": 2, "cell": {"a": 11.498}, "sites": [["Lu", "16c", 0, 0, 0], ["Cd", "8b", 0.375, 0.375, 0.375], ["Se", "32e", 0.2426, 0.2426, 0.2426]], "relaxed_in": "r²SCAN+rVV10", "starting_structure": "a calculated one from the Materials Project"}, "values": {"infrared_active_lines": 4, "strongest_line_cm-1": 136, "its_intensity_km_per_mol": 1015, "total_intensity_km_per_mol": 1559, "highest_polar_longitudinal_frequency_cm-1": 223, "lines": [{"frequency_cm-1": 43, "symmetry": "T2u", "relative_intensity": null, "raman_active": false, "kinetic_energy": "Lu 69%, Se 31%"}, {"frequency_cm-1": 55, "symmetry": "T1u", "relative_intensity": 2, "raman_active": false, "kinetic_energy": "Cd 36%, Lu 36%, Se 28%"}, {"frequency_cm-1": 69, "symmetry": "Eu", "relative_intensity": null, "raman_active": false, "kinetic_energy": "Lu 81%, Se 19%"}, {"frequency_cm-1": 85, "symmetry": "T2g", "relative_intensity": null, "raman_active": true, "kinetic_energy": "Cd 81%, Se 19%"}, {"frequency_cm-1": 126, "symmetry": "T1g", "relative_intensity": null, "raman_active": false, "kinetic_energy": "Se 100%"}, {"frequency_cm-1": 130, "symmetry": "Eg", "relative_intensity": null, "raman_active": true, "kinetic_energy": "Se 100%"}, {"frequency_cm-1": 136, "symmetry": "T1u", "relative_intensity": 100, "raman_active": false, "kinetic_energy": "Lu 48%, Se 46%", "motion": "stretches Lu–Se"}, {"frequency_cm-1": 140, "symmetry": "A2u", "relative_intensity": null, "raman_active": false, "kinetic_energy": "Lu 83%, Se 17%"}, {"frequency_cm-1": 142, "symmetry": "T2u", "relative_intensity": null, "raman_active": false, "kinetic_energy": "Se 69%, Lu 31%", "motion": "stretches Lu–Se"}, {"frequency_cm-1": 142, "symmetry": "T1u", "relative_intensity": 2, "raman_active": false, "kinetic_energy": "Lu 52%, Cd 36%"}, {"frequency_cm-1": 156, "symmetry": "T2g", "relative_intensity": null, "raman_active": true, "kinetic_energy": "Se 97%"}, {"frequency_cm-1": 159, "symmetry": "Eu", "relative_intensity": null, "raman_active": false, "kinetic_energy": "Se 81%, Lu 19%", "motion": "stretches Lu–Se"}, {"frequency_cm-1": 193, "symmetry": "T1u", "relative_intensity": 50, "raman_active": false, "kinetic_energy": "Se 73%, Lu 20%", "motion": "stretches Lu–Se and Cd–Se"}, {"frequency_cm-1": 195, "symmetry": "T2g", "relative_intensity": null, "raman_active": true, "kinetic_energy": "Se 85%, Cd 15%", "motion": "stretches Cd–Se"}, {"frequency_cm-1": 214, "symmetry": "A2u", "relative_intensity": null, "raman_active": false, "kinetic_energy": "Se 83%, Lu 17%", "motion": "stretches Lu–Se"}, {"frequency_cm-1": 215, "symmetry": "A1g", "relative_intensity": null, "raman_active": true, "kinetic_energy": "Se 100%"}]}, "ground_state": {"method": "r²SCAN+rVV10", "program": "dft", "energy_above_hull_meV_per_atom": 0, "magnetic_order": "none"}, "notes_on_the_results": {"notes": ["The Born charges, as means over directions and each element's atoms, are 3.62 for Lu, 2.66 for Cd and −2.48 for Se. A flat surface's strongest phonon polariton, at which the permittivity is −1, lies at 218 cm⁻¹, and most of its motion is that of lines of higher frequency than the one at 136 cm⁻¹.", "The remaining notes are on the crystal's structure and ground state.", "At its size, the gap in r²SCAN+rVV10 is typically 20 to 40% too narrow, by our tests, and can be under half the real one."]}, "run_times": {"this_property": ["r²SCAN+rVV10 finite-difference Γ-point phonons with their ground state (14 atoms, 4×4×4 k-mesh): 37 s on 16 vCPUs (AMD EPYC).", "r²SCAN DFPT permittivity and Born charges with their ground state (14 atoms, 4×4×4 k-mesh, 6×6×6 k-mesh for the density and further k-points of its own for the field's response): 53 s on 16 vCPUs (AMD EPYC).", "Together these used 24 vCPU-minutes."]}}